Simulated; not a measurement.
{"film": "Ir", "face": "Ir(111)", "precursor": "Ir(acac)3", "co_reactants": ["O3", "H2"], "abbreviations": {"Hacac": "acetylacetone (enol), C5H8O2", "acac": "acetylacetonate, C5H7O2"}, "about": "A calculated cycle of thermal atomic layer deposition (ALD), in growth on one face of the film itself, so it says nothing of nucleation on another material. Its values are calculated, and use a measurement only where they say so. The precursor and the process may never have been tried, and volatility wasn't calculated. * marks an adsorbed species, (g) a gas and (s) a solid. Formulas show which atoms are joined, and no multiple bonds.", "caveat": "In rev-vdW-DF2's tests of this slab with Cl, CO and an adatom, a finer k-mesh than the energies' moved an energy of adsorption by up to 0.02 eV (1.0%), a wider cell (where the site was the same) by 0.05 eV (2.3%), and more held layers by 0.06 eV (2.9%), where the percentages are of those energies' mean size.", "series": ["Thermal ALD on Ir(111) with O3 and then H2, in which the metal's precursor changes", "Thermal ALD on Ir(111) from Ir(acac)3, in which the co-reactant changes", "Thermal ALD from Ir(acac)3 and O3 and then H2, in which the film or its face changes"], "conditions": "Ir(acac)3 at 10 Pa for 2 s, then O3 at 100 Pa for 10 s, then H2 at 100 Pa for 10 s, each followed by 5 s in vacuum.", "method": {"slab": "The slab was cut from the crystal at rev-vdW-DF2's lattice (a = 3.859 Å), and is 11.1 Å thick, with its lowest 67% of atoms held.", "dft": "Plane-wave PAW DFT in our DFT code. Each adsorbed fragment and each step was calculated alone on a slab about 11 to 14 Å wide. Learned potentials proposed poses and paths, and rev-vdW-DF2 gave the structures and the adsorbates' harmonic vibrations. r²SCAN+rVV10, optB88-vdW and RPBE are single points on those. optB88-vdW is close kin to rev-vdW-DF2, so their agreement shows little. RPBE has no dispersion, and can leave a molecule unbound on those structures, which acts as a false barrier to its landing, so its kinetics means little for bulky precursors.", "network": "The steps were listed by rule: the loss of each ligand, the scissions of small fragments, chosen transfers of H and of ligands, and the ways to volatile products. A step outside that list may be faster. A metal complex or silane that any of our cycles doses is taken only in the pose in which it lands, even where a step makes it on the face. Some have a form that is lower by 0.2 to about 2 eV, so such a step can be far too slow. A larger ligand breaks down only by the one or two routes that a rough search with the learned potential PET-MAD found easiest, and takes H in one order. That choice matters: for one Ru precursor, adding other cycles' carbon fragments cut the growth 7 to 600 times, and the precursor's own deposition thousands of times.", "rates": "Harmonic transition-state theory, on the adsorbates' own modes less a saddle's lowest, with those under 50 cm⁻¹ raised to that, and ideal gases with their full entropy. There's no tunnelling, and equivalent paths count once. Diffusion and a molecule's landing in its adsorbed state are assumed to have no barrier. An atom joins or leaves a solid, with no barrier, as a bare adatom. On a flat face a lone one usually lies well above the solid, so the last ligand may leave more easily at a real step or island. A metal atom can also do so with one of the face's O, as at a kink, and in a further run with one halogen. Either can give etching, which may or may not be real. Where DFT's layers of a compound film's own elements, or of Al or Zn, gather into islands, atoms also pass straight between those and the solids, which can speed etching as well as growth, though a step's values are a lone adatom's. Other atoms first have to leave theirs.", "simulation": "Our own mean-field rate equations, with 15 sites a nm² and nothing fitted to measurements, ran from the clean face for up to 100 cycles. Residues can go on building up for thousands, so even a growth that isn't marked as still changing may later fall, or stop. By-products never return, one with a metal, Si or B but no C or H leaves no faster than its vapour pressure in that functional allows (where it isn't also a reactant, and the calculated solids and 100 Pa of O2 can make it up; RPBE's is often many powers of ten above the others', and can give false etching), and the face keeps its structure. In a cycle, residues stay on top and block the face, and a solid that their chemical potentials favour is only noted. The precursor was also run by itself, on the steps that all its cycles on this face share, and once more with its metal's carbides, nitrides, oxides and phosphides free to grow and one atomic layer of the film within reach. Any carbon of its own can also become graphite, with no barrier, in a third such run, and in no other. In those three its own O, and its N except on a nitride, are crowded as its other fragments are. No other solid has a surface of its own, so the model can miss the growth of an oxide that ends a real window. The cycles ended sooner only where they repeated exactly, or were very slow to integrate. Any others are marked as still changing if their deposit varied by over 5% plus 0.005 atoms a nm² in the last 30, unless they swing. A swing's mean can depend on the time steps. Bare foreign adatoms that are under 1e-20 a site name no solid, unless the face also holds islands of them, or bare carbon chains.", "crowding": "A fragment's binding weakens as in DFT's layers of it, or of one with the same two or more atoms other than H, and steeply beyond the densest, which a small cell can make too sharp for a large ligand. Any other, and NH3, is raised by the layer's spreading pressure times its van der Waals footprint, and if it's volatile by at most its binding. Any attraction in DFT's layers is left out, unless single atoms gather into islands. A gas with a calculated vapour pressure counts as volatile above 1e-4 Pa, a sharp switch that can itself start or stop the growth. Only this cycle's own layers lend their curves, so another cycle on this face may crowd the same fragment differently. A molecule that may lie on top of the layer takes almost no room, so one that evaporates slowly can pile up past a layer. A metal complex's saddle is raised as its reactants are, and any other by the mean of its two sides. There are no hydrogen bonds between unlike species, so NH3 and H2O are hindered too much. In 5678 of our rev-vdW-DF2 calculations of a fragment or a saddle in a layer of another, made after this rule was chosen, the mean rise was 0.52 eV, and 0.80 eV by this rule, whose mean error was 0.50 eV (77% of the rises' mean size). 40% of those layers were of O, CO, Cl or F, and 75% on pure metals. A full layer can jam, since a step's products need their whole size in it, which can give a false lack of growth. Growth can be very sensitive to those sizes: making one residue 7% smaller cut one cycle's a hundredfold, and giving fragments that differ only in H their own sizes, in place of one, moved some onsets by over 200 K, in several functionals alike. The model also assumes that H crowds only H, that bare metal atoms crowd only each other, that a co-reactant's own O, N, halogen, Si, B, Al or Zn species crowd only each other (but for O beside a halide or oxide precursor), and that all the rest crowd each other. In DFT's layers those groups do crowd each other. The assumption stands in for a real layer's defects and for reactions on top of it, so the groups' amounts can add up to more than a real face holds. One further run has a single group. Where a layer was calculated in two cells, and its lone fragment binds more strongly in the wider one than in the narrower, that gain is left out, as is any smaller repulsion."}, "checks_against_measurements": ["This model missed our pass mark against published processes (70% of each outcome right, and temperatures within 50 K, better than guessing their median and 75% in order). So did an earlier version, whose cases guided its changes. It ran at its own doses, on flat faces, and is fitted to no case, but wasn't built blind to any. Growth counted, self-limited or not, at any temperature that the paper tried, unless one foreign solid stayed favoured. The figures are rev-vdW-DF2's. Its new cases are too few for a pass. Of 6 processes that grew the metal, it grew it in 3, but all of those are just old cases with one more dose. In 6 that grew an oxide or a nitride, it grew no metal, but nothing else either. For 7 precursors, its temperatures of decomposition were a mean 219 K from the published ones (42% of the absolute temperature; +162 K with its sign), or 120 K (23%; +40 K) if their carbon can become graphite, against 85 K for guessing their median. Many of the published ones are only upper bounds, and one is disputed. On the old cases, which are no test of the changes, it grew the metal in 19 of the 24 that did (RPBE in 4, and rev-vdW-DF2 in 2 if every adsorbate crowds every other), and wrongly in 3 of the 11 that didn't. It was off by 78 K (16%; +58 K) in 18 lowest reported temperatures of growth, against 47 K for guessing, and by 267 K (50%; +255 K) in 8 of decomposition, or 126 K (24%; +37 K) with graphite, against 86 K. Temperatures outside 50 to 650 °C count as those ends, and without graphite 9 of the 15 precursors didn't decompose below 650 °C. Most of the processes that grew the metal burn the ligands of Ru, Rh or Ir, and none confirms the model's growth from a chloride, or of a silicide or an aluminide.", "Against the tabulated enthalpies of 26 whole reactions of 12 precursors (halides, carbonyls and RuO₄), for each molecule of precursor, the mean absolute error was 1.57 eV (47% of the mean size) in rev-vdW-DF2, 1.59 (47%) in r²SCAN+rVV10, 1.94 (57%) in optB88-vdW and 1.76 (52%) in RPBE. Every one was too far uphill in every method, so the methods' spread doesn't show this error. VASP repeated three of them in all but RPBE, and was a further 0.05 to 0.36 eV uphill (2% to 13% of the error). In rev-vdW-DF2, 93 differences between them of over 0.3 eV (5.1 on average) were 15% off, and 95% had the right sign. So rev-vdW-DF2 missed our pass mark (0.5 eV and 15%). For 3 that burn two precursors' ligands, the mean absolute error was 5.53 eV (8.9% of the mean size) in rev-vdW-DF2, 4.46 (7.1%) in r²SCAN+rVV10, 5.67 (9.1%) in optB88-vdW and 4.88 (7.8%) in RPBE. So rev-vdW-DF2 missed our pass mark (the same).", "Against 15 barriers of small molecules on Ru, Rh, Ir and NiAl, derived from measurements (three are those of functionals that match molecular beams, one of them RPBE), the mean absolute error was 0.41 eV (46% of the mean size) in rev-vdW-DF2, 0.50 (55%) in r²SCAN+rVV10, 0.35 (39%) in optB88-vdW and 0.16 (18%) in RPBE. On average rev-vdW-DF2 put the 7 from the gas 0.56 eV (77%) too low, the 5 splittings on the surface 0.29 eV (31%) too low and the 3 recombinations 0.28 eV (22%) too high. In rev-vdW-DF2, 29 differences between them of over 0.2 eV (0.87 on average) were 58% off, and 86% had the right sign. So rev-vdW-DF2 missed our pass mark (0.2 eV and 25%, with differences under 50% off and 85% right in sign). RPBE met it. Trends between faces are barely tested. No measured case had a halogen, a precursor or a large ligand, or was on Mo or a silicide.", "Against 9 binding energies of H, O and small molecules on Ru, Rh and Ir, derived from measurements, the mean absolute error was 0.33 eV (29% of the mean size) in rev-vdW-DF2, 0.49 (43%) in r²SCAN+rVV10, 0.33 (29%) in optB88-vdW and 0.29 (25%) in RPBE. In rev-vdW-DF2, all of them were too strong. RPBE's error is mostly that of NH₃ and two alkanes, which it binds too weakly or not at all. In rev-vdW-DF2, 7 differences between them of over 0.2 eV (0.61 on average) were 25% off, and 100% had the right sign. So rev-vdW-DF2 missed our pass mark (0.2 eV and 25%, with differences under 50% off and 85% right in sign). Trends between faces are barely tested. No measured case had a halogen, a precursor or a large ligand, or was on Mo or a compound."], "this_network": {"fragments": 61, "steps": {"with a saddle": 118, "with no saddle on their lowest proposed path": 1, "with an estimated top": 4, "left out for want of a value": 1}, "layers": 11, "left_out": ["CH3CH* + O* → CH3C* + OH*"]}, "how_steps_are_given": "Each functional's list is the reaction energy and the barrier (electronic, in eV), and log10 of the rate constant per second at 200, 300 and 400 °C. All are for the bare face, and count from reactants that lie apart, so crowding changes them. A rate is the constant times each reactant's coverage, and a landing's is for one site at its dose's pressure. The bonds and the prefactor are rev-vdW-DF2's, and the prefactor goes with the electronic barrier at 300 °C. The lists of fastest steps rank only scissions, chosen transfers and desorption, and not additions or most other reverse steps, which may be faster.", "cycle": {"simulation": "rev-vdW-DF2's at 250 °C", "outcome": "self-limited growth", "its last cycle's balance for each Ir atom, to two figures, without traces but with side reactions, which an endless supply of gas can make huge": "Ir(acac)3(g) + 1.2e+06 O3(g) + 7.5 H2(g) → Ir(s) + 9.2 CO2(g) + 5.8 CO(g) + 1.8e+06 O2(g) + 18 H2O(g)", "route": "One closed route along that cycle's net flows, for one unit of Ir. Others run beside it, so its net reaction needn't be the balance. On balance this route takes up no H2.", "net": {"reaction": "Ir(acac)3(g) + 57/2 O3(g) → Ir(s) + 9 CO2(g) + 6 CO(g) + 57/2 O2(g) + 21/2 H2O(g)", "electronic energy, and free energy at 200, 300 and 400 °C with each gas at 1 bar, in eV": {"rev-vdW-DF2": [-89.45, -107.04, -110.68, -114.25], "r²SCAN+rVV10": [-102.21, -119.8, -123.44, -127.01], "optB88-vdW": [-90.88, -108.47, -112.11, -115.68], "RPBE": [-95.2, -112.79, -116.43, -120.0]}, "agreement": "The functionals agree on the sign at 300 °C, where they differ by up to 12.76 eV, or 11% of its mean size.", "by_other_methods": {"about": "Enthalpy at 298 K, partly from measurement. The gases and the solid's free atoms are in each method, in Gaussians, with rev-vdW-DF2's vibrations. The atoms condense by their elements' measured enthalpies of sublimation (CRC Handbook, 2000), and a compound forms from its elements in rev-vdW-DF2. It has no spin–orbit coupling, whose lowering of a heavy atom would put deposition further downhill. No rate or simulation uses it. Against the tabulated enthalpies of 12 reductions of gaseous halides and oxides by H₂, the mean absolute error was 0.46 eV (20% of the mean size) in ωB97M-V, 0.55 (23%) in ωB97M(2) and 0.35 (15%) in CCSD(T). So ωB97M-V missed our pass mark (0.5 eV and 15%). On the 26 reactions by which the slabs' methods were checked, the mean absolute error was 0.72 eV (21% of the mean size) in ωB97M-V, 0.85 (25%) in ωB97M(2) and 0.32 (9.4%) in CCSD(T). On the 3 that burn ligands, the mean absolute error was 1.68 eV (2.7% of the mean size) in ωB97M-V, 1.68 (2.7%) in ωB97M(2) and 0.32 (2.1%) in CCSD(T) (on the 1 that gave a value). No scored case had Rh or Ir.", "enthalpy_at_25_°C_eV": {"ωB97M-V": -111.16, "ωB97M(2)": -109.8}}}, "doses": [{"dose": "Ir(acac)3", "sum": "Ir(acac)3(g) → Ir(s) + 6 CO(g) + 6 H2(g) + 9 CH*", "steps": [{"step": "Ir(acac)3(g) → Ir(acac)3*", "rev-vdW-DF2": [-2.22, 0.0, 3.6, 3.5, 3.5], "r²SCAN+rVV10": [-3.06, 0.0, 3.6, 3.5, 3.5], "optB88-vdW": [-2.22, 0.0, 3.6, 3.5, 3.5], "RPBE": [1.53, 1.53, -22.2, -19.4, -17.3]}, {"step": "Ir(acac)3* → Ir(CH3C(O)CC(CH3)O)(acac)2* + H*", "rev-vdW-DF2": [-0.91, 0.5, 9.5, 10.2, 10.7], "r²SCAN+rVV10": [-1.14, 0.5, 9.6, 10.3, 10.8], "optB88-vdW": [-0.9, 0.57, 8.8, 9.6, 10.2], "RPBE": [0.07, 0.55, 9.0, 9.8, 10.4], "bonds_at_the_saddle": "C–H 1.54 Å", "log10_prefactor": 14.6}, {"step": "Ir(CH3C(O)CC(CH3)O)(acac)2* → Ir(acac)2* + CH3C(O)CC(CH3)O*", "rev-vdW-DF2": [-0.49, 0.66, 6.4, 7.6, 8.5], "r²SCAN+rVV10": [-0.49, 0.75, 5.4, 6.8, 7.8], "optB88-vdW": [-0.45, 0.67, 6.3, 7.6, 8.4], "RPBE": [-1.0, 0.49, 8.2, 9.1, 9.8], "bonds_at_the_saddle": "Ir–O 3.27 Å", "log10_prefactor": 13.4}, {"step": "Ir(acac)2* → Ir(CH3C(O)CC(CH3)O)(acac)* + H*", "rev-vdW-DF2": [-0.8, 0.57, 8.1, 8.8, 9.3], "r²SCAN+rVV10": [-0.83, 0.56, 8.3, 8.9, 9.4], "optB88-vdW": [-0.54, 0.87, 5.0, 6.2, 7.1], "RPBE": [-0.56, 1.08, 2.8, 4.4, 5.5], "bonds_at_the_saddle": "C–H 1.50 Å", "log10_prefactor": 13.9}, {"step": "Ir(CH3C(O)CC(CH3)O)(acac)* → Ir(acac)* + CH3C(O)CC(CH3)O*", "rev-vdW-DF2": [0.24, 0.96, 4.0, 5.8, 7.1], "r²SCAN+rVV10": [0.2, 0.96, 4.0, 5.8, 7.1], "optB88-vdW": [0.21, 0.89, 4.7, 6.5, 7.6], "RPBE": [-0.28, 0.7, 6.8, 8.2, 9.1], "bonds_at_the_saddle": "Ir–O 2.69 Å", "log10_prefactor": 14.3}, {"step": "Ir(acac)* → Ir(CH3C(O)CC(CH3)O)* + H*", "rev-vdW-DF2": [-0.18, 0.9, 5.1, 6.5, 7.6], "r²SCAN+rVV10": [-0.25, 0.91, 4.9, 6.4, 7.5], "optB88-vdW": [-0.1, 0.95, 4.4, 6.0, 7.2], "RPBE": [0.08, 1.09, 3.0, 4.9, 6.1], "bonds_at_the_saddle": "C–H 1.50 Å", "log10_prefactor": 14.4}, {"step": "Ir(CH3C(O)CC(CH3)O)* → Ir* + CH3C(O)CC(CH3)O*", "rev-vdW-DF2": [0.32, 0.93, 3.7, 5.5, 6.7], "r²SCAN+rVV10": [0.33, 0.97, 3.3, 5.1, 6.4], "optB88-vdW": [0.27, 0.83, 4.8, 6.3, 7.4], "RPBE": [0.18, 0.78, 5.3, 6.7, 7.8], "bonds_at_the_saddle": "Ir–O 2.68 Å", "log10_prefactor": 13.6}, {"step": "CH3C(O)CC(CH3)O* → CH3C(C)O* + CH3CO*", "times": "3", "rev-vdW-DF2": [-0.19, 0.73, 5.0, 6.3, 7.1], "r²SCAN+rVV10": [-0.17, 0.74, 4.9, 6.2, 7.1], "optB88-vdW": [-0.17, 0.83, 4.0, 5.4, 6.4], "RPBE": [-0.48, 0.88, 3.5, 5.0, 6.0], "bonds_at_the_saddle": "C–C 1.90 Å", "log10_prefactor": 12.7}, {"step": "CH3C(C)O* → CH3CO* + C*", "times": "3", "rev-vdW-DF2": [-0.16, 0.63, 5.1, 6.3, 7.0], "r²SCAN+rVV10": [-0.36, 0.52, 6.3, 7.2, 7.8], "optB88-vdW": [-0.11, 0.71, 4.3, 5.6, 6.5], "RPBE": [0.12, 0.95, 1.7, 3.4, 4.6], "bonds_at_the_saddle": "C–C 1.96 Å", "log10_prefactor": 11.8}, {"step": "CH3CO* → CH2CO* + H*", "times": "6", "rev-vdW-DF2": [0.23, 0.95, 3.2, 4.7, 5.8], "r²SCAN+rVV10": [0.11, 0.88, 3.9, 5.4, 6.4], "optB88-vdW": [0.33, 1.08, 1.8, 3.5, 4.8], "RPBE": [0.49, 1.19, 0.6, 2.6, 4.0], "bonds_at_the_saddle": "C–H 1.48 Å", "log10_prefactor": 13.1}, {"step": "CH2CO* → CHCO* + H*", "times": "6", "rev-vdW-DF2": [-0.23, 0.38, 10.8, 11.3, 11.7], "r²SCAN+rVV10": [-0.17, 0.45, 10.1, 10.7, 11.2], "optB88-vdW": [-0.22, 0.42, 10.3, 10.9, 11.4], "RPBE": [-0.35, 0.26, 12.1, 12.4, 12.6], "bonds_at_the_saddle": "C–H 1.43 Å", "log10_prefactor": 14.7}, {"step": "CHCO* → CO* + CH*", "times": "6", "rev-vdW-DF2": [-1.31, 0.41, 9.4, 10.1, 10.6], "r²SCAN+rVV10": [-1.49, 0.37, 9.9, 10.5, 10.9], "optB88-vdW": [-1.3, 0.44, 9.2, 9.9, 10.4], "RPBE": [-1.37, 0.39, 9.6, 10.3, 10.8], "bonds_at_the_saddle": "C–C 1.66 Å", "log10_prefactor": 13.7}, {"step": "CO* → CO(g)", "times": "6", "rev-vdW-DF2": [2.18, 2.18, -6.5, -2.7, 0.0], "r²SCAN+rVV10": [2.43, 2.43, -9.2, -4.8, -1.8], "optB88-vdW": [2.13, 2.13, -6.0, -2.3, 0.4], "RPBE": [1.8, 1.8, -2.5, 0.7, 2.9], "log10_prefactor": 16.5}, {"step": "C* + H* → CH*", "times": "3", "rev-vdW-DF2": [-0.47, 0.63, 6.5, 7.6, 8.4], "r²SCAN+rVV10": [-0.37, 0.68, 6.0, 7.2, 8.1], "optB88-vdW": [-0.5, 0.66, 6.2, 7.3, 8.2], "RPBE": [-0.54, 0.62, 6.6, 7.7, 8.5], "bonds_at_the_saddle": "C–H 1.53 Å", "log10_prefactor": 13.2}, {"step": "2 H* → H2*", "times": "6", "rev-vdW-DF2": [0.96, 1.01, 4.0, 6.0, 7.3], "r²SCAN+rVV10": [1.18, 1.19, 2.2, 4.4, 6.0], "optB88-vdW": [0.88, 0.95, 4.7, 6.5, 7.8], "RPBE": [0.77, 0.93, 4.9, 6.7, 7.9], "bonds_at_the_saddle": "H–H 0.76 Å", "log10_prefactor": 14.9}, {"step": "H2* → H2(g)", "times": "6", "rev-vdW-DF2": [0.05, 0.05, 11.1, 11.0, 11.0], "r²SCAN+rVV10": [0.06, 0.06, 11.0, 10.9, 10.9], "optB88-vdW": [0.06, 0.06, 11.0, 10.9, 10.9], "RPBE": [-0.02, 0.0, 11.8, 11.6, 11.5], "log10_prefactor": 11.4}, {"step": "Ir* → Ir(s)", "reaction_energy_eV": {"rev-vdW-DF2": -1.83, "r²SCAN+rVV10": -1.93, "optB88-vdW": -1.73, "RPBE": -1.72}}]}, {"dose": "O3", "sum": "57/2 O3(g) + 9 CH* → 9 CO2(g) + 57/2 O2(g) + 9/2 H2O(g) + 6 O*", "steps": [{"step": "O3(g) → O3*", "times": "57/2", "rev-vdW-DF2": [-2.67, 0.0, 5.1, 5.0, 5.0], "r²SCAN+rVV10": [-3.07, 0.0, 5.1, 5.0, 5.0], "optB88-vdW": [-2.73, 0.0, 5.1, 5.0, 5.0], "RPBE": [-1.75, 0.0, 5.1, 5.0, 5.0]}, {"step": "O3* → O2* + O*, with no saddle by assumption", "times": "57/2", "note": "Many starts of O3* fell apart as they relaxed on the learned potential PET-MAD, so the simulation lets it split and rejoin with no saddle, beside any path that has one. DFT didn't test that.", "reaction_energy_eV": {"rev-vdW-DF2": -2.21, "r²SCAN+rVV10": -2.34, "optB88-vdW": -2.23, "RPBE": -2.12}}, {"step": "O2* → O2(g)", "times": "57/2", "rev-vdW-DF2": [1.59, 1.59, 0.3, 3.2, 5.1], "r²SCAN+rVV10": [1.55, 1.55, 0.8, 3.6, 5.5], "optB88-vdW": [1.61, 1.61, 0.2, 3.0, 5.0], "RPBE": [0.87, 0.87, 8.0, 9.5, 10.5], "log10_prefactor": 17.2}, {"step": "CH* + O* → HCO*", "times": "9", "rev-vdW-DF2": [0.29, 1.7, -4.9, -1.7, 0.5], "r²SCAN+rVV10": [0.35, 1.84, -6.3, -2.9, -0.5], "optB88-vdW": [0.21, 1.69, -4.7, -1.6, 0.6], "RPBE": [0.12, 1.67, -4.5, -1.4, 0.8], "bonds_at_the_saddle": "C–O 1.88 Å", "log10_prefactor": 13.2}, {"step": "HCO* → CO* + H*", "times": "9", "rev-vdW-DF2": [-1.07, 0.51, 8.8, 9.6, 10.2], "r²SCAN+rVV10": [-1.16, 0.61, 7.7, 8.8, 9.5], "optB88-vdW": [-1.07, 0.5, 8.9, 9.7, 10.3], "RPBE": [-1.24, 0.36, 10.4, 10.9, 11.3], "bonds_at_the_saddle": "C–H 1.18 Å", "log10_prefactor": 14.1}, {"step": "CO* + O* → CO2*", "times": "9", "rev-vdW-DF2": [0.8, 1.28, -0.9, 1.5, 3.2], "r²SCAN+rVV10": [0.99, 1.42, -2.3, 0.4, 2.2], "optB88-vdW": [0.75, 1.3, -1.0, 1.4, 3.0], "RPBE": [0.36, 1.35, -1.5, 1.0, 2.7], "bonds_at_the_saddle": "O–C 1.76 Å", "log10_prefactor": 12.8}, {"step": "CO2* → CO2(g)", "times": "9", "rev-vdW-DF2": [0.17, 0.17, 12.3, 12.5, 12.6], "r²SCAN+rVV10": [0.26, 0.26, 11.4, 11.7, 11.9], "optB88-vdW": [0.22, 0.22, 11.8, 12.0, 12.2], "RPBE": [-0.1, 0.0, 13.0, 13.1, 13.1], "log10_prefactor": 14.0}, {"step": "H* + O* → OH*", "times": "9/2", "rev-vdW-DF2": [0.26, 1.18, 1.0, 3.1, 4.6], "r²SCAN+rVV10": [0.29, 1.33, -0.6, 1.8, 3.5], "optB88-vdW": [0.25, 1.21, 0.7, 2.9, 4.4], "RPBE": [0.2, 1.17, 1.1, 3.2, 4.7], "bonds_at_the_saddle": "O–H 1.43 Å", "log10_prefactor": 13.5}, {"step": "OH* + H* → H2O*", "times": "9/2", "rev-vdW-DF2": [-0.23, 0.56, 7.7, 8.6, 9.3], "r²SCAN+rVV10": [-0.18, 0.68, 6.4, 7.5, 8.4], "optB88-vdW": [-0.23, 0.57, 7.5, 8.5, 9.2], "RPBE": [-0.38, 0.49, 8.4, 9.3, 9.8], "bonds_at_the_saddle": "O–H 1.48 Å", "log10_prefactor": 13.6}, {"step": "H2O* → H2O(g)", "times": "9/2", "rev-vdW-DF2": [0.53, 0.53, 10.0, 10.8, 11.3], "r²SCAN+rVV10": [0.7, 0.7, 8.2, 9.3, 10.1], "optB88-vdW": [0.52, 0.52, 10.1, 10.9, 11.4], "RPBE": [0.08, 0.08, 13.0, 13.1, 13.1], "log10_prefactor": 15.5}]}, {"dose": "H2", "sum": "6 H2(g) + 6 O* → 6 H2O(g)", "steps": [{"step": "H2(g) → H2*", "times": "6", "rev-vdW-DF2": [-0.05, 0.0, 5.8, 5.7, 5.7], "r²SCAN+rVV10": [-0.06, 0.0, 5.8, 5.7, 5.7], "optB88-vdW": [-0.06, 0.0, 5.8, 5.7, 5.7], "RPBE": [0.02, 0.02, 5.8, 5.7, 5.7]}, {"step": "H2* → 2 H*", "times": "6", "rev-vdW-DF2": [-0.96, 0.06, 10.7, 10.8, 10.9], "r²SCAN+rVV10": [-1.18, 0.0, 11.3, 11.3, 11.3], "optB88-vdW": [-0.88, 0.07, 10.6, 10.7, 10.8], "RPBE": [-0.77, 0.16, 9.6, 9.9, 10.1], "bonds_at_the_saddle": "H–H 0.76 Å", "log10_prefactor": 11.3}, {"step": "H* + O* → OH*", "times": "6", "values": "as above"}, {"step": "OH* + H* → H2O*", "times": "6", "values": "as above"}, {"step": "H2O* → H2O(g)", "times": "6", "values": "as above"}]}]}, "competing_reactions": {"fastest_steps_of_each_reactant_and_ligand": {"Ir(acac)3*": [{"step": "Ir(acac)3* → Ir(CH3C(O)CC(CH3)O)(acac)2* + H*", "values": "as above"}, {"step": "Ir(acac)3* → Ir(acac)3(g)", "rev-vdW-DF2": [2.22, 2.22, -1.2, 3.0, 5.9], "r²SCAN+rVV10": [3.06, 3.06, -10.1, -4.4, -0.3], "optB88-vdW": [2.22, 2.22, -1.2, 3.0, 5.9], "RPBE": [-1.53, 0.0, 13.0, 13.1, 13.1], "log10_prefactor": 22.5}, {"step": "Ir(acac)3* + O* → Ir(CH3C(O)CC(CH3)O)(acac)2* + OH*", "rev-vdW-DF2": [-0.65, 1.43, -0.5, 2.1, 3.8], "r²SCAN+rVV10": [-0.84, 1.59, -2.2, 0.6, 2.6], "optB88-vdW": [-0.65, 1.37, 0.1, 2.5, 4.2], "RPBE": [0.27, 1.17, 2.3, 4.3, 5.7], "bonds_at_the_saddle": "C–H 1.41 Å, H–O 1.22 Å", "log10_prefactor": 14.6}], "O3*": [{"step": "O3* → O2* + O*", "note": "Its lowest proposed path had no saddle. Any further barrier is the height of a pose on that path over the lowest one.", "rev-vdW-DF2": [-2.21, 0.0, 12.6, 12.5, 12.5], "r²SCAN+rVV10": [-2.34, 0.0, 12.9, 12.9, 12.8], "optB88-vdW": [-2.23, 0.0, 12.8, 12.8, 12.7], "RPBE": [-2.12, 0.04, 12.0, 12.1, 12.1], "log10_prefactor": 12.5}, {"step": "O3* → O3(g)", "rev-vdW-DF2": [2.67, 2.67, -11.4, -6.6, -3.2], "r²SCAN+rVV10": [3.07, 3.07, -15.6, -10.0, -6.2], "optB88-vdW": [2.73, 2.73, -12.0, -7.1, -3.6], "RPBE": [1.75, 1.75, -1.5, 1.6, 3.7], "log10_prefactor": 16.9}], "H2*": [{"step": "H2* → H2(g)", "values": "as above"}, {"step": "H2* → 2 H*", "values": "as above"}], "acac*": [{"step": "acac* → CH3C(O)CC(CH3)O* + H*", "rev-vdW-DF2": [-0.39, 0.5, 9.4, 10.2, 10.7], "r²SCAN+rVV10": [-0.48, 0.52, 9.2, 10.0, 10.5], "optB88-vdW": [-0.36, 0.51, 9.2, 10.0, 10.6], "RPBE": [-0.46, 0.32, 11.2, 11.7, 12.0], "bonds_at_the_saddle": "C–H 1.48 Å", "log10_prefactor": 14.5}, {"step": "acac* → CH3C(CH)O* + CH3CO*", "rev-vdW-DF2": [-0.71, 0.39, 9.1, 9.8, 10.3], "r²SCAN+rVV10": [-0.8, 0.41, 9.0, 9.7, 10.2], "optB88-vdW": [-0.7, 0.37, 9.3, 10.0, 10.4], "RPBE": [-0.94, 0.36, 9.5, 10.1, 10.6], "bonds_at_the_saddle": "C–C 2.10 Å", "log10_prefactor": 13.2}, {"step": "acac* + O* → CH3C(O)CC(CH3)O* + OH*", "rev-vdW-DF2": [-0.13, 0.83, 5.7, 7.0, 8.0], "r²SCAN+rVV10": [-0.19, 0.88, 5.2, 6.6, 7.7], "optB88-vdW": [-0.11, 0.83, 5.6, 7.0, 8.0], "RPBE": [-0.26, 0.64, 7.7, 8.8, 9.5], "bonds_at_the_saddle": "C–H 1.28 Å, H–O 1.40 Å", "log10_prefactor": 14.4}]}, "the_precursor_alone": {"about": "One dose and purge of the precursor on the clean face at 400 °C, in rev-vdW-DF2's simulation.", "gases_given_off_less_taken_up_per_nm2": {"H2(g)": 4.9, "CO(g)": 2.9, "Ir(acac)3(g)": -0.48}, "left_on_each_nm2": {"C*": 4.0, "CH*": 0.16}, "one_of_its_routes": "Ir(acac)3(g) → Ir(s) + 6 CO(g) + 21/2 H2(g) + 9 C*", "steps": [{"step": "Ir(acac)3(g) → Ir(acac)3*", "values": "as above"}, {"step": "Ir(acac)3* → Ir(CH3C(O)CC(CH3)O)(acac)2* + H*", "values": "as above"}, {"step": "Ir(CH3C(O)CC(CH3)O)(acac)2* → Ir(acac)2* + CH3C(O)CC(CH3)O*", "values": "as above"}, {"step": "Ir(acac)2* → Ir(CH3C(O)CC(CH3)O)(acac)* + H*", "values": "as above"}, {"step": "Ir(CH3C(O)CC(CH3)O)(acac)* → Ir(acac)* + CH3C(O)CC(CH3)O*", "values": "as above"}, {"step": "Ir(acac)* → Ir(CH3C(O)CC(CH3)O)* + H*", "values": "as above"}, {"step": "Ir(CH3C(O)CC(CH3)O)* → Ir* + CH3C(O)CC(CH3)O*", "values": "as above"}, {"step": "CH3C(O)CC(CH3)O* → CH3C(C)O* + CH3CO*", "times": "3", "values": "as above"}, {"step": "CH3C(C)O* → CH3CO* + C*", "times": "3", "values": "as above"}, {"step": "CH3CO* → CH2CO* + H*", "times": "6", "values": "as above"}, {"step": "CH2CO* → CHCO* + H*", "times": "6", "values": "as above"}, {"step": "CHCO* → CO* + CH*", "times": "6", "values": "as above"}, {"step": "CO* → CO(g)", "times": "6", "values": "as above"}, {"step": "CH* → C* + H*", "times": "6", "rev-vdW-DF2": [0.47, 1.1, 2.6, 4.5, 5.8], "r²SCAN+rVV10": [0.37, 1.05, 3.2, 4.9, 6.2], "optB88-vdW": [0.5, 1.17, 1.9, 3.9, 5.3], "RPBE": [0.54, 1.17, 1.9, 3.9, 5.3], "bonds_at_the_saddle": "C–H 1.53 Å", "log10_prefactor": 14.2}, {"step": "2 H* → H2*", "times": "21/2", "values": "as above"}, {"step": "H2* → H2(g)", "times": "21/2", "values": "as above"}, {"step": "Ir* → Ir(s)", "values": "as above"}]}, "by_thermodynamics": {"about": "Each reactant's most favourable overall reaction by itself or with the film, whatever its rate, among the calculated solids and this network's gases, by rev-vdW-DF2's free energy at 300 °C.", "Ir(acac)3": {"reaction": "Ir(acac)3(g) → Ir(s) + 27/4 C(s) + 3 CO2(g) + 21/4 CH4(g)", "electronic energy, and free energy at 200, 300 and 400 °C with each gas at 1 bar, in eV": {"rev-vdW-DF2": [-4.68, -9.81, -10.78, -11.72], "r²SCAN+rVV10": [-4.52, -9.65, -10.61, -11.55], "optB88-vdW": [-4.56, -9.69, -10.65, -11.59], "RPBE": [-5.51, -10.64, -11.61, -12.55]}, "agreement": "The functionals agree on the sign at 300 °C, where they differ by up to 1.00 eV, or 9% of its mean size."}, "O3": {"reaction": "3/2 Ir(s) + O3(g) → 3/2 IrO2(s)", "electronic energy, and free energy at 200, 300 and 400 °C with each gas at 1 bar, in eV": {"rev-vdW-DF2": [-5.52, -4.38, -4.16, -3.93], "r²SCAN+rVV10": [-6.27, -5.12, -4.9, -4.68], "optB88-vdW": [-5.96, -4.81, -4.59, -4.37], "RPBE": [-4.19, -3.04, -2.82, -2.6]}, "agreement": "The functionals agree on the sign at 300 °C, where they differ by up to 2.08 eV, or 51% of its mean size."}, "H2": "none"}, "decomposition_in_the_gas": {"method": "Single points in Gaussian bases in our DFT code, on PBE0-D3(BJ) structures, for the single steps that a search with the learned potential OrbMol-v2 found likeliest. Saddles have transition-state theory's rates, and bonds that break without one a ceiling, from rejoining at every collision. The rates are for 10 Pa of the vapour in 100 Pa of N2, and are forward ones alone, so less is lost where the products rejoin. Surfaces, chains and routes of several steps aren't counted, and can be far faster. Against 5 measured rates of silanes' and aluminium alkyls' eliminations at high pressure, the rates were off by a mean factor of 18.1 in ωB97M-V, 19.8 in PBE0-D3(BJ) and 86.0 in r²SCAN-D4. As free-energy barriers, in ωB97M-V, 8 differences between them of over 0.2 eV (0.68 on average) were 29% off, and 100% had the right sign. So ωB97M-V missed our pass mark (tenfold, with differences under 50% off and 85% right in sign). No transition metal's rate was checked, nor the slowing at low pressure. These rates aren't in the simulation.", "Ir(acac)3": {"fastest_at_400_°C": "Ir(acac)3 → Ir(acac)2 + acac", "log10 of a ceiling on the calculated channels' forward rate per second at 200, 300 and 400 °C": {"ωB97M-V": [-12.3, -6.2, -2.0], "PBE0-D3(BJ)": [-11.5, -5.6, -1.4], "r²SCAN-D4": [-12.6, -6.5, -2.2], "ωB97M(2)": [-14.3, -7.9, -3.4]}}, "O3": {"fastest_at_400_°C": "O3 → O2 + O", "log10 of a ceiling on the calculated channels' forward rate per second at 200, 300 and 400 °C": {"ωB97M-V": [0.5, 1.8, 2.7], "PBE0-D3(BJ)": [0.5, 1.8, 2.7], "r²SCAN-D4": [-1.4, 0.2, 1.4], "ωB97M(2)": [0.3, 1.6, 2.5], "CCSD(T)": [-1.6, 0.1, 1.3]}}, "H2": {"fastest_at_400_°C": "H2 → 2 H", "log10 of a ceiling on the calculated channels' forward rate per second at 200, 300 and 400 °C": {"ωB97M-V": [-39.8, -31.6, -25.8], "PBE0-D3(BJ)": [-38.0, -30.1, -24.5], "r²SCAN-D4": [-39.4, -31.3, -25.6], "ωB97M(2)": [-39.8, -31.6, -25.8], "CCSD(T)": [-40.2, -31.9, -26.1]}}}}, "simulated_growth": {"about": "Simulated every 25 °C. Growth is the metal's atoms a nm² in the last cycle, and counts from 0.15. It's unlimited, as in chemical vapour deposition, if it's over 30 or if a dose of the precursor by itself still deposits over a quarter as much after 200 to 1,900 s of it, on the shared steps, which lack any traps or routes that this cycle's add. That deposit may then still be changing, by tenfold or more. What one reactant deposits otherwise is named at about that share, and etching is a net loss of the metal. Such rates assume an endless supply of gas. Self-limited growth needn't be saturated, since the cycle may clear the residues that stop a reactant by itself. A window is where growth is self-limited, the metal's share of the deposit is within 9 at.% of the film's, the precursor doesn't go on depositing with its residues, and no foreign solid is named. One is named only if it's favoured at the end of every dose (in unlimited growth, of the precursor's), among the elements and the incomplete set of compounds, nearly all binary, that were calculated. The face also has to hold over one atom a nm² of each of its foreign elements, even if only in whole ligands, so a solid may be favoured within a window too. Of several, the one that gains most for each of its atoms is named, though another may be more stable. All four functionals put every checked deposition from a halide, a carbonyl or RuO4 too far uphill, by about half of its enthalpy's mean size, so a lack of growth, or etching, may be false even where they agree.", "doubt": "The precursor's carbon has no sink in the model's main runs, so any that stays shuts the face, and limits the growth by assumption. A lack of deposition by the precursor alone, or a window's upper end, is therefore no sign that it's stable. In the other limit, if its carbon can also become graphite with no barrier, which may be too easy, the precursor alone first goes on depositing at 225 °C in rev-vdW-DF2. Only bare C atoms and chains become graphite, so any other fragments can jam the face, and delay that by over 100 K. IrO2 or IrO3 leaves as fast as its vapour pressure in the model allows at 325 to 350 and 425 to 650 °C in rev-vdW-DF2; 500 to 650 °C in r²SCAN+rVV10; 325 to 650 °C in optB88-vdW. That rate is an upper bound, and the pressure can be several powers of ten off, so any etching, onset or end of growth there is unsure. Up to 400 °C the film is etched as IrO3 in only some functionals (400 °C in rev-vdW-DF2; 400 °C in optB88-vdW; 50 to 400 °C in RPBE), so that may be their error. At 50 °C that gas's vapour pressure is about 1e-21 Pa in rev-vdW-DF2, 1e-30 Pa in r²SCAN+rVV10, 1e-22 Pa in optB88-vdW and 1e2 Pa in RPBE.", "rev-vdW-DF2": {"outcomes": {"50 to 125 °C": "no growth of Ir", "150 to 350 °C": "self-limited growth", "375 °C": "no growth of Ir", "400 to 650 °C": "etching"}, "°C": [100, 150, 200, 250, 300, 350, 400], "Ir in a cycle": [0.014, 0.53, 0.91, 0.8, 0.61, 0.3, -1.4], "Ir from the precursor alone, with no sink for its carbon": [0, 0, 0, 0, 0, 0, 0], "Ir from the precursor alone, if its residues can form solids, and its carbon graphite, with no barrier": [0, 0, 0.04, 0.46, 3.3, 21, 100], "C left in broken ligands by its first dose": [14, 13, 11, 7.3, 5.6, 4.8, 4.3], "at_125_°C_where_the_cycles_give_no_growth": {"left_on_each_nm2": {"CH3C(O)O*": 5.6, "CH*": 0.1, "O*": 0.075, "H*": 0.056}, "most_limiting_step": "CH3C(O)O* → CH2C(O)O* + H*, in the dose and purge of O3. Its barrier on the bare face is 1.30 eV. Made ten times faster both ways, it raises the growth a few cycles later from 0.11 to 0.57, the most of 42 tried that pile up no residue. Over the last 20 of 200 more cycles the mean growth is 0.57 with that haste, and 0.11 without."}}, "r²SCAN+rVV10": {"outcomes": {"50 to 100 °C": "no growth of Ir", "125 to 525 °C": "self-limited growth", "550 to 650 °C": "etching"}, "°C": [100, 150, 200, 250, 300, 350, 400], "Ir in a cycle": [0.14, 0.96, 0.94, 0.83, 0.77, 0.82, 0.73], "Ir from the precursor alone, with no sink for its carbon": [0, 0, 0, 0, 0, 0, 0], "Ir from the precursor alone, if its residues can form solids, and its carbon graphite, with no barrier": [0, 0, 0.011, 0.15, 1.3, 10, 66], "C left in broken ligands by its first dose": [14, 14, 11, 8.3, 7.1, 7.4, 6.6], "at_100_°C_where_the_cycles_give_no_growth": {"left_on_each_nm2": {"CH3C(O)O*": 5.4, "H*": 3.6, "O*": 2.6, "CH*": 0.055}, "most_limiting_step": "CH3C(O)O* → CH2C(O)O* + H*, in the dose and purge of O3. Its barrier on the bare face is 1.21 eV. Made ten times faster both ways, it raises the growth a few cycles later from 0.14 to 0.71, the most of 35 tried that pile up no residue. Over the last 20 of 200 more cycles the mean growth is 0.71 with that haste, and 0.14 without."}}, "optB88-vdW": {"outcomes": {"50 °C": "no growth of Ir, with solid C favoured", "75 to 150 °C": "no growth of Ir", "175 to 350 °C": "self-limited growth", "375 °C": "no growth of Ir", "400 to 650 °C": "etching"}, "°C": [100, 150, 200, 250, 300, 350, 400], "Ir in a cycle": [0, 0.048, 0.68, 0.84, 0.74, 0.46, -1.6], "Ir from the precursor alone, with no sink for its carbon": [0, 0, 0, 0, 0, 0, 0], "Ir from the precursor alone, if its residues can form solids, and its carbon graphite, with no barrier": [0, 0, 0.055, 0.58, 4.2, 26, 120], "C left in broken ligands by its first dose": [14, 13, 12, 9.1, 7.1, 5.4, 4.2], "at_150_°C_where_the_cycles_give_no_growth": {"left_on_each_nm2": {"CH3C(O)O*": 6.0, "O*": 0.053}, "most_limiting_step": "CH3C(O)O* → CH2C(O)O* + H*, in the dose and purge of O3. Its barrier on the bare face is 1.42 eV. Made ten times faster both ways, it raises the growth a few cycles later from 0.048 to 0.25, the most of 41 tried that pile up no residue. Over the last 20 of 200 more cycles the mean growth is 0.25 with that haste, and 0.048 without."}}, "RPBE": {"outcomes": {"50 to 650 °C": "etching"}, "°C": [100, 150, 200, 250, 300, 350, 400], "Ir in a cycle": [-1.5, -6200000, -5800000, -5500000, -5300000, -5100000, -4900000], "Ir from the precursor alone, with no sink for its carbon": [0, 0, 0, 0, 0, 0, 0], "Ir from the precursor alone, if its residues can form solids, and its carbon graphite, with no barrier": [0, 0, 0, 0, 0, 0, 0], "C left in broken ligands by its first dose": [0, 0, 0, 0, 0, 0, 0]}, "rev-vdW-DF2, if every adsorbate crowds every other": {"50 to 200 °C": "no growth of Ir, with solid IrO2 favoured", "225 to 375 °C": "self-limited growth", "400 to 650 °C": "etching"}}, "one_simulated_cycle": {"about": "Cycle 3 of rev-vdW-DF2's simulation at 250 °C, on each nm². Only the largest amounts are given.", "doses": [{"dose": "Ir(acac)3", "gases_given_off_less_taken_up": {"H2(g)": 5.1, "CO(g)": 4.7, "Ir(acac)3(g)": -0.81}, "left_after_its_purge": {"CH*": 6.5, "C*": 0.47, "CCO*": 0.073, "CO*": 0.07, "CH2C*": 0.053}}, {"dose": "O3", "gases_given_off_less_taken_up": {"O2(g)": 1400000, "O3(g)": -950000, "CO2(g)": 7.4, "H2O(g)": 3.3, "H2(g)": 0.036}, "left_after_its_purge": {"O*": 11, "IrO3*": 0.054}}, {"dose": "H2", "gases_given_off_less_taken_up": {"H2(g)": -11, "H2O(g)": 11}, "left_after_its_purge": {}}]}, "simulated_window_up_to_400_°C": {"rev-vdW-DF2": "150 to 350 °C", "r²SCAN+rVV10": "125 to 400 °C", "optB88-vdW": "175 to 350 °C", "RPBE": "none", "agreement": "The functionals disagree on whether there is one.", "rev-vdW-DF2, if every adsorbate crowds every other": "225 to 375 °C", "rev-vdW-DF2, if the steps whose tops weren't found have no barrier": "150 to 350 °C", "what the precursor's own deposition leaves of each window if its carbon can also become graphite with no barrier": {"rev-vdW-DF2": "150 to 225 °C", "r²SCAN+rVV10": "125 to 250 °C", "optB88-vdW": "175 to 225 °C"}, "caveat": "Within rev-vdW-DF2's window, a long dose of the precursor by itself favours solid C. It might go on decomposing on that solid, which the model can't show, so a real window may end far lower.", "solids_within_a_cycle": "At 250 °C rev-vdW-DF2 favours solid C after Ir(acac)3, by 0.86 eV an atom; and IrO2 after O3, by 1.05 eV an atom. The model keeps such atoms on top, for another dose to remove, so a real film may be less pure, or that solid."}}